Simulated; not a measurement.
{"formula": "HoCd", "space_group": "Pm-3m", "property": "orbital make-up of the electronic states", "method": {"name": "r²SCAN, with Löwdin's projections of the states", "program": "our DFT code", "known_error": "In our tests on 61 crystals, our DFT code and VASP agreed within 0.05 eV on a centre and 1 point on a share nine times in ten, but another choice of orbitals often changes a share by 10 to 60% of itself, and typically moves a centre by 0.1 eV, or by 0.3 for an early metal's d and 0.7 for a metal's p."}, "notes": ["Our DFT code projects the states on free atoms' orbitals, made orthogonal by Löwdin's method, and our own script averages over energy, so counts and shares are approximate.", "A shell's centre is the mean energy of the middle 80% of its filled states, over all its element's atoms, and its marks are the means around their 10% and 90% points. Its count includes its share of the bonds, so a formally empty shell has one too.", "In our tests against measurement (in arXiv:1505.05245 and arXiv:2007.11150), r²SCAN put the d states of Zn and Cd 1.6 to 3.2 eV too high.", "Energies are from the Fermi level, and states are counted down to −17 eV. A shell may have gaps between its marks, so its centre is a mean and needn't be a level. Weight in a distant band can pull a mark far out, and the centre too.", "Densities of states are of both spins, and are converged to about 5%, except beside narrow peaks and in dips. Those at the Fermi level are averaged over about 0.1 eV, so beside a steep edge they take in its tail.", "The rest of the states lies in shells that aren't named, such as most elements' outer s, or in no orbital, as between the atoms. Most metals' empty p shells aren't projected on, so their neighbours' counts and shares take in part of that weight.", "The d shell of Ho is wide enough to take in part of the neighbours' states, so its weight in the filled states and at the Fermi level can be too high.", "The remaining notes are on the crystal's structure and ground state.", "Ho is calculated as trivalent, with its 4f electrons held in the core, so their moment and levels are left out. Its PAW file is pslibrary's, regenerated with an added f projector that was set by agreement with VASP."], "values": {"filled_shells": {"Ho 5d": {"electrons_per_atom": 2.5, "centre_eV": -1.72, "lower_mark_eV": -4.8, "upper_mark_eV": -0.2}, "Cd 4d": {"electrons_per_atom": 9.9, "centre_eV": -8.98, "lower_mark_eV": -9.1, "upper_mark_eV": -8.8}}, "states_at_the_fermi_level_per_eV_per_atom": 0.81, "mean_states_per_eV_per_atom_in_ranges_from_the_fermi_level": {"−1.5 to 0 eV": 0.65, "−0.3 to 0 eV": 0.72, "0 to 0.3 eV": 1.0, "0 to 1.5 eV": 0.79}, "shares_at_the_fermi_level_percent": {"Ho 5d": 79, "Cd 4d": 1, "the rest": 19}, "states_at_the_fermi_level_per_eV_per_atom_of_its_element": {"Ho 5d": 1.29, "Cd 4d": 0.024}}, "structure": {"cell": {"a": 3.702}, "sites": [["Ho", "1a", 0, 0, 0], ["Cd", "1b", 0.5, 0.5, 0.5]], "relaxed_in": "r²SCAN", "starting_structure": "a calculated one from the Materials Project"}, "ground_state": {"method": "r²SCAN", "program": "our DFT code", "energy_above_hull_meV_per_atom": 0, "magnetic_order_without_4f_moments": "none"}, "notes_on_the_results": {"notes": ["Within 1.5 eV of the Fermi level the density of states, per eV and atom and averaged over about 0.1 eV, is highest (1.35) at +1.35 eV. Within 1.5 eV of the Fermi level it is lowest (0.15) at +0.75 eV."]}, "run_times": {"this_property": ["Our DFT code, r²SCAN single point with density of states (2 atoms, 10×10×10 k-mesh, 18×18×18 k-mesh for the density of states): 6 s on 4 vCPUs (AMD EPYC)."]}}